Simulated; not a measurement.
{"material": "amorphous SiO₂/largely crystalline HfO₂ with an oxide layer of 75% Ho and 25% Nb", "family": "dipole layers between amorphous silica and largely crystalline hafnia", "design": {"dopant": "Nb", "codopant": "Ho", "share": 75}, "added_cations_1e14_per_cm2": {"Ho": 5.44, "Nb": 1.81}, "method": "Learned potentials made this structure. NEP89 quenched the two films, and PET-MAD relaxed them, and then, with every mass set to 25 u, melted the middle of the stack at 5000 K, held it at 3200 K for 4.5 ps, cooled it to 1400 K in 9 ps and then to 100 K, and relaxed it. r²SCAN in our DFT code at 500 eV (PAW, Γ point, dipole correction) then relaxed it for up to 12 steps, towards 0.12 eV/Å. Atoms tagged 0 stayed where the potentials put them, and those tagged 2 moved as one body. The undoped stacks' and crystalline oxides' values were calculated beforehand in our DFT code, with the same PAW files. A threshold shift is the vacuum step of a blank, which is the same stack with a layer of HfO₂, less this stack's. The learned potential is poor for open 4f shells, so it melted Y in place of Ho, and only the DFT relaxation tells the two apart. There Ho is trivalent, with its 4f electrons held in the core, so their levels are left out of the gap.", "check_against_measurements": "This method missed its check: for six elements, differences between mean shifts were 0.32 V off, where 0.25 was allowed and predicting no change gives 0.44. That supports a large change's direction, and not its size. The other quantities are unchecked. No measured shift was compared for Ho. No measured shift was compared for Nb.", "limits": "There is no silicon channel, gate metal or fixed charge, and the layer was put at the interface by hand. The potentials have no explicit long-range electrostatics. PET-MAD's energies favour large dipoles more than r²SCAN's do, so it probably exaggerates differences between layers. The slab's free faces can set its gap. The melt's height is fixed by an assumed volume for each oxide, which the added thickness mostly repeats.", "note": "This is one small glass. Its step scatters from glass to glass by 0.6 to 1.2 V, depending on the layer, so only the mean of many is a prediction. A state's shares are as our DFT code divides it among the atoms, and another division would give other shares.", "caution": "Some of these results are doubtful; see the notes after them.", "zero_of_the_shifts": "The blank only adds HfO₂ to HfO₂, which should shift nothing, yet its vacuum step lies 0.26 ± 0.05 V from that of the stack with no layer, for an unknown cause. So the zero of these shifts is unsure by about that much, and those from the blank were mostly more negative than the measured ones.", "threshold_shift_of_all_cells_V": {"mean": -0.393, "standard_error": 0.077, "cells": 127, "mean_from_the_stack_with_no_layer": -0.137}, "r2SCAN": {"vacuum_step_hafnia_less_silica_eV": -2.282, "slab_gap_eV": 3.366, "highest_filled_state_shares": {"O": 0.94, "Si": 0.03, "Hf": 0.0, "Ho": 0.02, "Nb": 0.0}, "lowest_empty_state_shares": {"O": 0.36, "Si": 0.0, "Hf": 0.06, "Ho": 0.02, "Nb": 0.56}, "threshold_shift_V": 0.602, "largest_force_left_eV_per_angstrom": 0.074, "dopants": {"Ho": {"effective_coordination_number": 5.38, "oxygen_bond_angstrom": 2.247, "share_of_its_oxygens_on_Si": 0.5, "share_of_its_oxygens_on_Hf": 0.4}, "Nb": {"effective_coordination_number": 4.19, "oxygen_bond_angstrom": 1.908, "share_of_its_oxygens_on_Si": 0.11, "share_of_its_oxygens_on_Hf": 0.56}}, "Si_O_Si_bridges": 41, "oxygens_on_one_Si": 13, "O_O_bonds": 0}, "structure_from_the_learned_potentials": {"cell_angstrom": [10.5, 10.5, 30.0], "elements": "O O Si O O Si O Si Si O O O Si O O O O O O O O O O Si O O O O O Si Si O Si Si O O O O Si O O O O Si Si O Si Si Si O O Si Si O Si O O O Si O O O Si O Si O O Si O O O Si O O Hf O O O Hf O Hf O O O O O O Hf O O Hf O O O O O Hf O Hf O Hf O Hf O Hf Hf O Hf Hf Hf O Hf O O Hf O O Hf O Hf O Hf O O O O O O O O Hf Hf O Hf O O O O Hf O Hf O O O Ho O O O O O O Ho Ho O Nb O O Nb Ho O O O Ho Ho O O", "tags": "1011100100000111101111000110011001011110001000101000001011010010000110101212212112111221121111211222112222122221212121221122122111121112222112121111111111111111111111", "positions_angstrom": [[9.946, 5.638, 14.722], [4.267, 9.809, 9.074], [2.302, 1.046, 12.286], [3.652, 0.598, 16.698], [1.023, 1.81, 12.718], [1.011, 0.326, 7.027], [6.202, 9.382, 7.154], [7.68, 0.21, 12.336], [4.406, 6.244, 7.496], [1.91, 1.123, 5.925], [3.037, 5.492, 7.886], [6.726, 3.792, 5.466], [10.164, 8.204, 6.914], [1.014, 6.376, 10.312], [6.225, 10.024, 12.862], [6.723, 2.257, 15.488], [8.939, 3.68, 11.609], [7.624, 4.59, 7.884], [2.28, 8.671, 10.383], [5.042, 7.828, 13.94], [4.565, 8.47, 11.45], [2.56, 0.726, 10.721], [8.337, 10.475, 8.144], [10.288, 6.881, 9.456], [7.386, 8.302, 9.193], [2.036, 4.022, 9.669], [8.316, 9.724, 11.204], [5.408, 3.419, 7.748], [9.9, 5.67, 8.45], [3.39, 7.408, 14.23], [5.713, 8.495, 12.564], [10.489, 1.35, 7.732], [3.357, 1.663, 6.452], [2.019, 5.2, 10.805], [8.288, 2.269, 6.812], [3.38, 6.15, 10.857], [3.342, 0.452, 13.293], [7.684, 4.728, 16.406], [7.952, 8.216, 10.716], [9.252, 4.658, 5.962], [2.946, 2.609, 7.733], [0.332, 9.541, 6.301], [6.944, 7.669, 11.894], [2.288, 4.052, 8.061], [7.985, 3.82, 6.494], [8.599, 2.178, 9.448], [7.889, 2.858, 10.752], [4.647, 9.438, 7.533], [2.742, 10.023, 9.615], [0.233, 6.815, 6.279], [1.908, 10.267, 8.251], [6.268, 4.406, 8.737], [8.918, 1.454, 8.051], [4.84, 5.424, 6.13], [7.474, 3.664, 15.096], [10.433, 8.205, 8.528], [2.572, 7.642, 12.859], [6.621, 3.766, 10.174], [7.622, 9.087, 7.808], [9.186, 7.2, 10.611], [4.16, 0.255, 6.68], [5.475, 5.844, 8.704], [3.158, 7.682, 11.335], [4.175, 7.852, 7.286], [10.364, 5.351, 6.917], [8.543, 8.26, 6.755], [1.026, 4.237, 7.06], [3.556, 4.274, 15.243], [4.085, 3.06, 14.37], [4.233, 2.712, 5.536], [7.267, 1.627, 11.66], [5.255, 3.833, 6.151], [8.372, 10.091, 17.711], [6.725, 0.734, 24.474], [6.89, 2.48, 20.345], [6.728, 4.233, 24.484], [1.474, 0.732, 24.474], [0.385, 9.497, 18.798], [2.769, 9.474, 24.105], [3.058, 9.338, 18.612], [7.045, 5.987, 20.327], [9.495, 2.482, 22.715], [5.63, 0.749, 20.891], [10.271, 4.27, 17.23], [4.525, 4.54, 16.547], [9.167, 7.734, 24.526], [6.773, 5.98, 22.522], [1.802, 2.517, 20.439], [8.407, 2.468, 18.849], [6.77, 9.483, 22.517], [1.982, 6.022, 20.459], [0.375, 0.689, 20.825], [5.676, 4.224, 20.769], [5.638, 7.77, 20.808], [6.774, 2.49, 22.52], [2.979, 7.836, 20.658], [9.605, 4.189, 19.307], [1.522, 5.978, 22.522], [2.772, 2.477, 24.108], [6.726, 7.735, 24.475], [6.834, 9.565, 20.487], [0.484, 5.884, 19.207], [8.021, 9.48, 24.1], [4.242, 9.476, 22.715], [0.108, 0.731, 23.0], [8.022, 2.48, 24.104], [2.927, 0.778, 20.286], [8.022, 5.98, 24.107], [2.771, 5.975, 24.11], [0.107, 7.73, 23.001], [3.915, 7.728, 24.532], [4.204, 0.804, 18.653], [3.92, 4.226, 24.534], [0.373, 1.023, 16.588], [5.356, 7.728, 23.004], [0.413, 7.83, 20.846], [4.244, 5.978, 22.721], [1.212, 2.785, 17.053], [1.474, 7.727, 24.477], [0.111, 4.231, 23.005], [6.54, 10.13, 15.664], [1.772, 9.494, 20.389], [9.166, 0.728, 24.525], [9.493, 9.482, 22.709], [5.79, 6.099, 18.821], [3.914, 0.722, 24.528], [1.524, 2.487, 22.521], [7.718, 7.455, 16.272], [0.348, 4.06, 20.926], [2.901, 4.197, 20.507], [4.406, 7.7, 19.042], [5.361, 4.23, 23.008], [6.661, 4.675, 14.17], [9.579, 0.747, 19.086], [5.539, 2.301, 18.798], [4.247, 2.48, 22.721], [1.52, 9.478, 22.518], [9.17, 4.229, 24.528], [5.356, 0.728, 23.002], [8.117, 8.012, 20.067], [9.862, 7.565, 19.076], [1.477, 4.23, 24.482], [3.173, 6.181, 18.762], [9.494, 5.98, 22.718], [1.894, 9.624, 16.769], [2.724, 8.261, 15.397], [0.378, 2.429, 18.958], [8.55, 5.913, 18.782], [8.621, 0.32, 13.618], [2.02, 3.907, 15.657], [8.976, 3.046, 14.788], [5.936, 6.081, 15.673], [4.41, 4.295, 18.782], [8.114, 4.236, 20.656], [6.824, 8.966, 16.999], [10.265, 7.377, 17.072], [3.658, 5.827, 14.601], [9.375, 5.839, 16.364], [10.403, 3.736, 13.104], [8.173, 0.561, 20.465], [5.759, 9.682, 18.732], [2.805, 2.567, 18.361], [8.573, 0.977, 15.58], [4.842, 1.135, 14.795], [5.2, 7.928, 17.035], [1.614, 4.625, 12.213]]}, "structure_after_r2SCAN": {"cell_angstrom": [10.5, 10.5, 30.0], "elements": "O O Si O O Si O Si Si O O O Si O O O O O O O O O O Si O O O O O Si Si O Si Si O O O O Si O O O O Si Si O Si Si Si O O Si Si O Si O O O Si O O O Si O Si O O Si O O O Si O O Hf O O O Hf O Hf O O O O O O Hf O O Hf O O O O O Hf O Hf O Hf O Hf O Hf Hf O Hf Hf Hf O Hf O O Hf O O Hf O Hf O Hf O O O O O O O O Hf Hf O Hf O O O O Hf O Hf O O O Ho O O O O O O Ho Ho O Nb O O Nb Ho O O O Ho Ho O O", "tags": "1011100100000111101111000110011001011110001000101000001011010010000110101212212112111221121111211222112222122221212121221122122111121112222112121111111111111111111111", "positions_angstrom": [[10.032, 5.601, 14.376], [4.267, 9.809, 9.074], [2.322, 0.989, 12.277], [3.86, 0.51, 16.337], [1.082, 1.798, 12.735], [1.011, 0.326, 7.027], [6.202, 9.382, 7.154], [7.738, 0.235, 12.248], [4.406, 6.244, 7.496], [1.91, 1.123, 5.925], [3.037, 5.492, 7.886], [6.726, 3.792, 5.466], [10.164, 8.204, 6.914], [1.026, 6.365, 10.299], [6.238, 10.079, 12.742], [6.847, 2.197, 15.229], [9.016, 3.737, 11.518], [7.624, 4.59, 7.884], [2.283, 8.66, 10.332], [5.11, 7.836, 13.82], [4.609, 8.479, 11.344], [2.561, 0.711, 10.711], [8.337, 10.475, 8.144], [10.288, 6.881, 9.456], [7.386, 8.302, 9.193], [2.037, 4.01, 9.66], [8.343, 9.77, 11.099], [5.408, 3.419, 7.748], [9.9, 5.67, 8.45], [3.498, 7.303, 14.071], [5.744, 8.527, 12.46], [10.489, 1.35, 7.732], [3.357, 1.663, 6.452], [2.075, 5.214, 10.756], [8.288, 2.269, 6.812], [3.433, 6.16, 10.727], [3.316, 0.293, 13.267], [7.81, 4.664, 16.133], [7.995, 8.241, 10.684], [9.252, 4.658, 5.962], [2.946, 2.609, 7.733], [0.332, 9.541, 6.301], [7.005, 7.713, 11.874], [2.288, 4.052, 8.061], [7.985, 3.82, 6.494], [8.599, 2.178, 9.448], [7.922, 2.907, 10.73], [4.647, 9.438, 7.533], [2.745, 10.022, 9.595], [0.233, 6.815, 6.279], [1.908, 10.267, 8.251], [6.268, 4.406, 8.737], [8.918, 1.454, 8.051], [4.84, 5.424, 6.13], [7.599, 3.598, 14.829], [10.433, 8.205, 8.528], [2.632, 7.606, 12.753], [6.63, 3.779, 10.176], [7.622, 9.087, 7.808], [9.218, 7.219, 10.623], [4.16, 0.255, 6.68], [5.475, 5.844, 8.704], [3.205, 7.677, 11.23], [4.175, 7.852, 7.286], [10.364, 5.351, 6.917], [8.543, 8.26, 6.755], [1.026, 4.237, 7.06], [3.756, 4.15, 14.858], [4.281, 2.937, 13.981], [4.233, 2.712, 5.536], [7.325, 1.69, 11.682], [5.255, 3.833, 6.151], [8.619, 9.946, 17.408], [7.048, 0.652, 24.076], [7.184, 2.385, 19.933], [7.051, 4.151, 24.086], [1.797, 0.65, 24.077], [0.688, 9.408, 18.401], [3.092, 9.392, 23.708], [3.333, 9.257, 18.249], [7.304, 5.888, 19.917], [9.818, 2.4, 22.317], [5.939, 0.667, 20.511], [10.486, 4.202, 16.85], [4.714, 4.398, 16.18], [9.489, 7.652, 24.129], [7.096, 5.898, 22.124], [2.109, 2.442, 20.044], [8.685, 2.372, 18.426], [7.093, 9.401, 22.119], [2.248, 5.909, 20.06], [0.675, 0.601, 20.426], [5.972, 4.142, 20.362], [5.932, 7.673, 20.409], [7.097, 2.408, 22.122], [3.256, 7.73, 20.283], [9.888, 4.122, 18.926], [1.845, 5.896, 22.124], [3.095, 2.395, 23.71], [7.049, 7.653, 24.078], [7.136, 9.491, 20.091], [0.752, 5.82, 18.796], [8.344, 9.398, 23.703], [4.565, 9.394, 22.317], [0.431, 0.649, 22.603], [8.345, 2.398, 23.707], [3.219, 0.696, 19.909], [8.345, 5.898, 23.709], [3.093, 5.893, 23.712], [0.43, 7.648, 22.603], [4.238, 7.646, 24.134], [4.468, 0.71, 18.271], [4.243, 4.144, 24.136], [0.513, 0.959, 16.353], [5.679, 7.646, 22.606], [0.701, 7.751, 20.454], [4.567, 5.896, 22.324], [1.415, 2.722, 16.692], [1.796, 7.645, 24.079], [0.434, 4.149, 22.607], [6.736, 10.094, 15.426], [2.073, 9.397, 20.002], [9.489, 0.646, 24.128], [9.816, 9.4, 22.311], [6.055, 5.982, 18.407], [4.237, 0.64, 24.13], [1.847, 2.405, 22.123], [7.909, 7.343, 15.887], [0.677, 4.03, 20.531], [3.216, 4.104, 20.122], [4.663, 7.59, 18.673], [5.684, 4.148, 22.611], [6.805, 4.605, 13.885], [9.896, 0.668, 18.7], [5.802, 2.204, 18.425], [4.569, 2.398, 22.323], [1.843, 9.396, 22.12], [9.492, 4.147, 24.13], [5.678, 0.646, 22.604], [8.394, 7.931, 19.676], [10.127, 7.5, 18.693], [1.8, 4.148, 24.085], [3.446, 6.066, 18.389], [9.817, 5.898, 22.32], [2.1, 9.594, 16.447], [2.836, 8.026, 15.314], [0.647, 2.388, 18.614], [8.814, 5.839, 18.401], [8.712, 0.237, 13.502], [2.218, 3.792, 15.267], [9.106, 2.979, 14.577], [6.084, 5.992, 15.383], [4.679, 4.182, 18.398], [8.406, 4.142, 20.262], [7.07, 8.864, 16.674], [10.436, 7.311, 16.694], [3.872, 5.721, 14.283], [9.506, 5.787, 16.035], [10.514, 3.746, 12.961], [8.474, 0.485, 20.069], [6.014, 9.607, 18.373], [3.055, 2.49, 17.978], [8.701, 0.966, 15.414], [5.034, 1.035, 14.471], [5.436, 7.845, 16.709], [1.755, 4.648, 12.188]]}, "notes_on_the_results": {"known_limit": "Where our DFT code holds a lanthanide's 4f shell in the core, it uses pslibrary's PAW files with an added f projector. That projector was set by agreement with VASP, so a repeat in VASP isn't wholly independent. "}, "run_times": ["melt and quench of 2 cells with the learned potential PET-MAD, 64 runs (166 atoms): 2,017 to 4,886 s each on 4 vCPUs (AMD EPYC, Intel Xeon).", "r²SCAN relaxation in our DFT code, 128 runs (166 atoms): 128 to 1,450 s each on 16 vCPUs (AMD EPYC, Intel Xeon).", "HSE06 single point in our DFT code, 4 runs (166 atoms): 413 to 630 s each on 16 vCPUs (AMD EPYC)."]}